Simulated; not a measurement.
{"property": "adsorption energy", "adsorbate": "SiMe2(NMe2)2", "adsorbate_name": "bis(dimethylamino)dimethylsilane", "adsorbate_formula": "C6H18N2Si", "surface": "W(110), with half a layer of O in threefold hollows (2×1)", "series": ["Adsorption of SiMe2(NMe2)2 on metals with adsorbed O, changing the metal, with its usual cover of O"], "definition": "The energy of the slab with one adsorbate, less those of the relaxed clean slab and the free adsorbate, so that a negative one means binding. It has no zero-point, thermal or spin–orbit term.", "method": "Plane-wave PAW DFT, with a dipole correction and Gaussian smearing of 0.2 eV, extrapolated to none. r²SCAN+rVV10 relaxed the slabs at a cutoff of 570 eV with a Γ-centred 3×3 mesh. rev-vdW-DF2 and vdW-DF2 each relaxed the lowest structure and its references again, with no search of its own (so a looser form may be lower in it) and with the slab scaled to its own lattice, at 510 eV (570 for vdW-DF2). The free adsorbate is in a box, at Γ with 0.01 eV of smearing, relaxed from a conformer that the learned potential OrbMol chose. The DFT code's cutoffs are the middle of a smooth edge, and its single points have its search for lower electronic states. The slab's runs have no spin.", "slab": "The slab was cut from the bulk crystal, with 4 atomic layers. The lowest 2 are held at the bulk's places. Its cell has 64 W and 8 O, and one adsorbate on one side, which is 0.88 per nm².", "search": "The learned potential PET-MAD with D3 and another learned potential proposed poses from 240 starts and 48 further moves. DFT took a few steps in 10 trials, and went on to relax 4. The search was for the whole molecule, and didn't look for its reactions, whose products may lie much lower. Starts were put in contact, so a barrier may lie between the gas and a structure here.", "known_errors": "This sort of face wasn't checked against measurements. On others r²SCAN+rVV10 mostly bound small adsorbates too strongly, with mean errors of 23% for atoms, radicals and CO on bare metals, 31% for other molecules there and 41% on bare conducting compounds. Against the RPA on its own structures, on Cu, Ru, Mo and TiN, r²SCAN+rVV10 bound molecules more strongly by 0.42 eV on average (44%, in 38 cases), and atoms and radicals by 0.45 eV (12%, in 17). rev-vdW-DF2 did so by 21% and 13%. In 70 random cases, two searches that were at least as thorough as this one differed by over 0.05 eV in five (by up to 1.2 eV, or about 50%), and in a sixth only one of them found a minimum with the molecule whole. So a lower structure is missed in a few per cent or more. In 25 cases, 1.3 to 2 times the area moved the energy by 0.02 eV on average (1%), and 0.19 at most. On ten metallic faces two more held layers moved CO's and O's energies by 0.06 eV on average (2%), and by 0.13 at most.", "adsorption_energy_eV": {"r²SCAN+rVV10": -1.02, "rev-vdW-DF2": -0.74, "vdW-DF2": -0.65}, "agreement": "The 3 functionals agree on the sign. They span 0.37 eV, or 36% of r²SCAN+rVV10's value.", "log10_of_the_desorption_rate_per_s": {"about": "Only an estimate, which takes the binding energy for the barrier. Its prefactor of 1e16 per second is assumed, and could be off by two or three powers of ten. Each 0.1 eV of error in the energy is about another, and r²SCAN+rVV10 mostly binds too strongly, so the true rate is probably higher, and may lie outside the range. A reaction may come first.", "150 °C": {"r²SCAN+rVV10": 4, "range_over_the_functionals": [4, 8]}, "300 °C": {"r²SCAN+rVV10": 7, "range_over_the_functionals": [7, 10]}}, "in_r²SCAN+rVV10": {"geometry": {"about": "A bond here is a distance within 0.4 Å of the sum of two covalent radii, or 0.3 Å with H.", "binding": "2 of its N are each bonded to 1 W of the surface; its Si is bonded to 1 O of the surface.", "bonds_to_the_surface": {"adsorbate N (which had bonds to 2 C and 1 Si) to surface W (which had 1 O among its neighbours)": {"ang": [2.37], "bond_index_ICOBI": [0.37]}, "adsorbate N (which had bonds to 2 C and 1 Si) to surface W (which had 2 O among its neighbours)": {"ang": [2.44], "bond_index_ICOBI": [0.33]}, "adsorbate Si (which had bonds to 2 C and 2 N) to surface O (which had bonds to 3 W)": {"ang": [1.98], "bond_index_ICOBI": [0.34]}}, "height_of_its_lowest_N_over_the_outermost_O_ang": 1.33, "its_most_changed_bonds_free_and_adsorbed_ang": {"Si–N": [[1.724, 1.919], [1.724, 1.898]], "C–N": [[1.445, 1.492], [1.448, 1.481], [1.448, 1.481], [1.445, 1.478]], "Si–C": [[1.871, 1.903], [1.871, 1.879]]}, "largest_move_in_the_slab_but_for_H_ang": {"W": 0.21}, "shortest_distance_to_its_periodic_images_ang": 3.78}, "parts_of_the_energy_eV": {"straining_the_slab": 0.56, "straining_the_adsorbate": 2.05, "between_its_periodic_images_without_the_slab": -0.01, "joining_the_two_in_those_shapes": -3.62}, "rVV10's_term_within_the_whole_eV": -1.06, "bader_charges_e": {"net_on_the_adsorbate's_atoms": 0.27, "at_its_closest_bonds_before_and_after": {"surface W (which had 1 O among its neighbours)": [0.38, 0.54], "adsorbate N (which had bonds to 2 C and 1 Si)": [-1.53, -1.36], "surface W (which had 2 O among its neighbours)": [0.64, 0.76], "adsorbate Si (which had bonds to 2 C and 2 N)": [3.09, 3.02]}}, "dipole_of_the_free_adsorbate_debye": 0.06, "work_function_clean_and_covered_eV": [5.13, 3.81], "d_band_centre_of_the_clean_site_from_the_fermi_level_eV": {"W": -0.18}, "other_relaxed_structures": [{"binding": "2 of its N are each bonded to 1 W of the surface.", "closest_bonds": ["adsorbate N (which had bonds to 2 C and 1 Si) to surface W (which had 2 O among its neighbours), 2.55 Å", "adsorbate N (which had bonds to 2 C and 1 Si) to surface W (which had 1 O among its neighbours), 2.68 Å"], "energy_from_the_same_zero_eV": -0.94}, {"binding": "No atom of it is within bonding distance of the surface, and it has no ordinary hydrogen bond.", "energy_from_the_same_zero_eV": -0.93}], "structure": {"about": "In Å, from the slab's nearest atom, with z along the outward normal.", "cell_ang": [[10.951, 0.0, 0.0], [-3.65, 10.325, 0.0], [0.0, 0.0, 29.0]], "adsorbate": ["Si 0.12 -0.67 1.86", "C 0.27 -1.70 3.45", "H 1.07 -1.27 4.06", "H -0.65 -1.60 4.04", "H 0.48 -2.76 3.34", "C -0.17 1.02 2.64", "H -1.03 0.97 3.31", "H -0.34 1.83 1.93", "H 0.68 1.28 3.27", "C -1.79 -2.79 1.71", "N -1.53 -1.42 1.23", "C -2.62 -0.59 1.83", "H -1.00 -3.47 1.40", "H -1.86 -2.82 2.80", "H -2.75 -3.15 1.32", "H -2.55 0.45 1.52", "H -2.57 -0.64 2.93", "H -3.59 -0.99 1.53", "C 2.70 -1.95 1.86", "N 1.92 -0.83 1.28", "C 2.64 0.40 1.68", "H 2.22 -2.90 1.67", "H 2.82 -1.82 2.94", "H 3.70 -1.96 1.42", "H 2.16 1.29 1.27", "H 3.67 0.36 1.33", "H 2.67 0.50 2.77"], "nearest_atoms_of_the_slab": ["O 0.00 0.00 0.00", "O -0.94 2.48 -0.12", "O 0.80 -2.78 -0.10", "O 5.45 -0.15 -0.11", "W -1.51 -1.03 -1.11", "O -4.62 -2.73 -0.10", "W 1.43 -1.01 -1.11", "W -3.21 -3.66 -1.28", "O 4.55 2.45 -0.11", "O -3.69 -5.30 -0.11", "W -0.58 -3.57 -1.35", "W 3.09 1.66 -1.32", "W -4.11 -1.08 -1.26", "W 4.01 -0.95 -1.34", "O 1.78 -5.29 -0.11", "W 2.26 -3.63 -1.26", "W 0.47 1.56 -1.27", "W -2.39 1.62 -1.32", "W 4.90 -3.54 -1.31", "W 5.95 1.52 -1.26"]}}, "as_the_other_functionals_relaxed_it": {"rev-vdW-DF2": {"lattice_longer_by_percent": 0.3, "bond_from_its_N_to_W_ang": 2.4}, "vdW-DF2": {"lattice_longer_by_percent": 2.7, "binding": "No atom of it is within bonding distance of the surface, and it has no ordinary hydrogen bond.", "distance_from_its_H_to_W_ang": 3.06}}, "orbital_levels_from_the_vacuum_eV": {"about": "An empty level within 1.2 eV of the vacuum is left out.", "r²SCAN+rVV10": {"free_adsorbate": {"highest_filled": -4.92}}}, "runs_below": "They are those on the slab with its adsorbate, and any that ran out of memory. The references' had like inputs, and are left out with their warnings. The first steps were stopped after six on purpose, which the DFT code can call a failure.", "run_times": ["relaxations with a learned potential, and not DFT (99 atoms): 69 s on one shared H100.", "search for poses with the learned potential PET-MAD-S 1.6.0 and D3 (99 atoms): 1,246 s on 16 vCPUs (AMD EPYC).", "r²SCAN+rVV10 first steps from several poses in the DFT code, 3 runs (99 atoms): 2,684 to 4,905 s each on 8 vCPUs (Intel Xeon).", "r²SCAN+rVV10 relaxation, 4 runs (99 atoms): 342 to 1,250 s each on 8 vCPUs (Intel Xeon).", "r²SCAN+rVV10 single point, 3 runs (99 atoms): 196 to 475 s each on 16 vCPUs (AMD EPYC).", "run in the DFT code that needed more memory, 2 runs: 114 to 581 s each on 8 vCPUs (AMD EPYC, Intel Xeon).", "rev-vdW-DF2 relaxation (99 atoms): 2,075 s on 8 vCPUs (Intel Xeon).", "rev-vdW-DF2 single point (99 atoms): 257 s on 16 vCPUs (Intel Xeon).", "vdW-DF2 relaxation (99 atoms): 1,090 s on 16 vCPUs (AMD EPYC).", "vdW-DF2 single point (99 atoms): 110 s on 16 vCPUs (AMD EPYC)."]}